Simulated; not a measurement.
{"formula": "SrPbO3", "space_group": "Pnma", "property": "electric field gradients and quadrupole couplings", "method": {"name": "r²SCAN", "program": "dft", "known_error": "In our tests on 74 crystals, 83 quadrupole couplings of various elements lay typically 10% from the measured ones, and within 25% four times in five, though small ones can be far off."}, "notes": ["The gradients are for atoms at rest. Vzz is the tensor's principal value of largest size. A coupling is the size of eQVzz/h, for the isotope's tabulated quadrupole moment Q (Stone, IAEA, INDC(NDS)-0833, 2021). A site's number counts its element's sites in the structure's order.", "Spin–orbit coupling is left out, which can move the gradients at and beside Pb. In our tests it moved some heavy elements' by next to nothing, and Bi's in Bi₂Se₃ by over half.", "We haven't compared a gradient at Pb with measurement, so the known error doesn't cover it."], "caution": "Some of these results are doubtful; see the notes after them.", "structure": {"cell": {"a": 6.013, "b": 8.355, "c": 5.876}, "sites": [["Sr", "4c", 0.0491, 0.25, 0.4875], ["Pb", "4a", 0, 0, 0], ["O", "4c", 0.4639, 0.25, 0.597], ["O", "8d", 0.2045, 0.5511, 0.7016]], "relaxed_in": "r²SCAN", "starting_structure": "a measured one from the Crystallography Open Database"}, "values": {"sites": {"Sr": {"Vzz_1e21_V_per_m2": -5.45, "asymmetry": 0.01, "isotope": "87Sr", "quadrupole_coupling_size_MHz": 40.2, "highest_NQR_line_MHz": 6.7}, "Pb": {"Vzz_1e21_V_per_m2": -3.32, "asymmetry": 0.95}, "O1": {"Vzz_1e21_V_per_m2": 11.6, "asymmetry": 0.29, "Vzz_axis": "along b", "isotope": "17O", "quadrupole_coupling_size_MHz": 7.18, "highest_NQR_line_MHz": 2.12}, "O2": {"Vzz_1e21_V_per_m2": 11.6, "asymmetry": 0.13, "Vzz_axis": "at 16° to its shortest bond (to Pb)", "isotope": "17O", "quadrupole_coupling_size_MHz": 7.2, "highest_NQR_line_MHz": 2.15}}}, "ground_state": {"method": "r²SCAN", "program": "dft", "energy_above_hull_meV_per_atom": 0, "magnetic_order": "none"}, "notes_on_the_results": {"notes": ["By Löwdin's projections, O1's p orbital along the axis of Vzz holds 1.46 electrons, and the two across it 1.76 each on average; O2's p orbital along the axis of Vzz holds 1.46 electrons, and the two across it 1.76 each on average. These counts move charge from anions to cations, so they compare only between sites with like neighbours, and to about 0.03 electron. In our tests such counts followed large changes of a gradient, but not always those of about 10%.", "Where the asymmetry is near 1, Vzz's sign and axis say little.", "The remaining notes are on the crystal's structure and ground state.", "Learned potentials relaxed some other structures of this formula and put them higher, and DFT didn't calculate them, so one may still be lower.", "At its size, the gap in r²SCAN is typically 20 to 40% too narrow, by our tests, and can be under half the real one."]}, "run_times": {"this_property": ["r²SCAN single point with electric field gradients (20 atoms, 144 k-points): 24 s on 4 vCPUs (AMD EPYC).", "r²SCAN single point (20 atoms, 144 k-points): 36 s on 4 vCPUs (AMD EPYC).", "Together these used 4.0 vCPU-minutes."]}}